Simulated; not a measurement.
{"formula": "La3YO6", "space_group": "R-3", "property": "Seebeck coefficient against doping and temperature", "of": {"carriers": "electrons"}, "method": {"name": "Boltzmann equation at a constant relaxation time, on r²SCAN's bands with spin–orbit coupling", "program": "The DFT code and BoltzTraP2 26.3.1"}, "notes": ["BoltzTraP2 interpolated the bands from 52 k-points that symmetry leaves distinct, and misses further points near the edges by about 4 meV.", "Each mass is that of one parabolic band with as many electrons and the same conductivity or Seebeck coefficient.", "The values without an axis are for grains of all orientations side by side.", "While one sign of carrier conducts, the coefficient depends on how the relaxation time changes with energy, and not on its length. The second set of values has scattering in proportion to the density of states, which in doped crystals missed measurements by more, nearly always falling short, and sometimes had the wrong sign.", "The highest power factor is sought among the dopings of 10¹⁷ to 10²¹ per cm³ that give the coefficient the carriers' own sign, and leave the Fermi level within 0.5 eV of the gap.", "Doping only moves the Fermi level in the static crystal's bands, which is crude at 10²¹ per cm³. Phonon drag and polarons are left out, and whether the crystal can be so doped or so heated isn't calculated.", "The remaining notes are on the crystal's structure and ground state.", "The gap in r²SCAN is typically 20 to 30% too narrow, by our tests."], "caution": "Some of these results are doubtful; see the notes after them.", "structure": {"cell": {"a": 10.145, "c": 11.787}, "sites": [["La", "18f", 0.0384, 0.2661, 0.2089], ["Y", "3a", 0, 0, 0], ["Y", "3b", 0, 0, 0.5], ["O", "18f", 0.0274, 0.1845, 0.8776], ["O", "18f", 0.0303, 0.2121, 0.4056]], "relaxed_in": "r²SCAN", "starting_structure": "a calculated one from the Alexandria database"}, "values": {"net_doping_per_cm3": [1e+18, 1e+19, 1e+20, 1e+21], "seebeck_coefficient_microvolt_per_K": {"300 K": [-429, -236, -83, -15], "600 K": [-521, -325, -146, -31], "900 K": [-575, -378, -190, -52]}, "seebeck_coefficient_with_scattering_by_density_of_states_microvolt_per_K": {"300 K": [-376, -189, -51, 12], "600 K": [-466, -272, -99, 19], "900 K": [-518, -321, -136, 11]}, "seebeck_coefficient_by_axis_microvolt_per_K": {"a": {"300 K": [-428, -236, -82, -13], "600 K": [-519, -322, -143, -29], "900 K": [-572, -374, -187, -51]}, "c": {"300 K": [-430, -238, -85, -18], "600 K": [-524, -328, -150, -34], "900 K": [-581, -384, -196, -54]}}, "conductivity_over_relaxation_time_1e18_per_ohm_m_s": {"300 K": [0.045, 0.44, 4.2, 27], "600 K": [0.042, 0.42, 4.0, 25], "900 K": [0.039, 0.38, 3.6, 22]}, "conductivity_over_relaxation_time_by_axis_1e18_per_ohm_m_s": {"a": {"300 K": [0.043, 0.42, 3.9, 23], "600 K": [0.039, 0.39, 3.7, 21], "900 K": [0.036, 0.36, 3.4, 19]}, "c": {"300 K": [0.049, 0.49, 4.6, 35], "600 K": [0.047, 0.47, 4.5, 32], "900 K": [0.044, 0.44, 4.2, 28]}}, "fermi_level_above_the_conduction_band_bottom_eV": {"300 K": [-0.06, 0.0, 0.12, 0.47], "600 K": [-0.18, -0.06, 0.1, 0.45], "900 K": [-0.33, -0.15, 0.06, 0.41]}, "conductivity_mass_in_electron_masses": {"300 K": [0.63, 0.63, 0.68, 1.1], "600 K": [0.67, 0.67, 0.71, 1.1], "900 K": [0.73, 0.73, 0.77, 1.3]}, "seebeck_mass_in_electron_masses": {"300 K": [0.61, 0.61, 0.62, 0.5], "600 K": [0.62, 0.62, 0.63, 0.52], "900 K": [0.63, 0.63, 0.63, 0.58]}, "highest_power_factor_over_relaxation_time_1e10_W_per_m_K2_s": {"300 K": 3.1, "600 K": 8.4, "900 K": 14}, "doping_at_that_power_factor_per_cm3": {"300 K": 4e+19, "600 K": 1e+20, "900 K": 2e+20}, "seebeck_coefficient_at_that_power_factor_microvolt_per_K": {"300 K": -137, "600 K": -141, "900 K": -152}, "gap_of_these_bands_eV": 4.3}, "ground_state": {"method": "r²SCAN", "program": "dft", "energy_above_hull_meV_per_atom": 4, "magnetic_order": "none"}, "notes_on_the_results": {"notes": ["The bands have a gap of 4.30 eV, against a gap of 4.32 eV without spin–orbit coupling. r²SCAN puts empty f bands too low and filled ones too high, so these results would be unreliable if the narrow f bands of La lay near a band edge, which this calculation doesn't tell.", "Within 0.3 eV of their bottom, the conduction bands have minima at Γ (one valley).", "The remaining notes are on the crystal's structure and ground state.", "Learned potentials relaxed some other structures of this formula and put them higher, and DFT didn't calculate them, so one may still be lower."], "on_the_method": {"known_error": "In our only tests with gaps over 1 eV in r²SCAN, on three oxides and TiCoSb, whose gaps reach 2.2 eV, it fell short of all 14 measured coefficients, typically by a third."}}, "run_times": {"this_property": ["r²SCAN+SOC single point with band energies, 3 runs (20 atoms, 32 k-points): from 22 s (bands at 15 k-points) to 39 s (bands at 47 k-points) on 16 vCPUs (AMD EPYC), summing to 85 s.", "BoltzTraP2, band interpolation and Boltzmann transport (20 atoms, 27 bands, 52 irreducible k-points): 8 s on 4 vCPUs (AMD EPYC).", "BoltzTraP2, band interpolation and search for valleys (20 atoms, 27 bands, 52 irreducible k-points): 3 s on 4 vCPUs (AMD EPYC).", "Together these used 23 vCPU-minutes."]}}